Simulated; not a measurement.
{"formula": "Cu2HgSiTe2Se2", "space_group": "C2", "property": "doping limits", "method": {"name": "r²SCAN+rVV10 supercells of the charged native defects, at one k-point, corrected for their size, and set against HSE06's band edges", "program": "VASP 6.6.1, with our DFT code for the band edges and the permittivity, and pydefect 0.10.1 for the correction", "known_error": "Where two crystals' limits differed by 0.75 eV or more, the one with the lower value had reached the higher measured carrier density in 26 of 26 p-type pairs, mostly against three oxides, and 36 of 47 n-type ones, and in wide gaps the limits can be too hopeful by 0.7 eV or more."}, "notes": ["A limit is the Fermi level at which the first of these native defects costs nothing, and says nothing of whether a dopant dissolves or is shallow.", "The remaining notes are on the crystal's structure and ground state.", "r²SCAN+rVV10 puts Cu's and Ag's filled d levels too high, so such a compound's gap is typically 0.6 to 1.1 eV too narrow, and can close."], "structure": {"cell": {"a": 12.661, "b": 5.932, "c": 5.909, "beta": 116.7}, "sites": [["Cu", "4c", 0.2499, 0, 0.2774], ["Hg", "2a", 0, 0.507, 0], ["Si", "2b", 0, 0.0332, 0.5], ["Te", "4c", 0.1391, 0.7859, 0.8607], ["Se", "4c", 0.1297, 0.2366, 0.4011]], "relaxed_in": "r²SCAN+rVV10", "starting_structure": "a calculated one from the Open Quantum Materials Database"}, "values": {"host_band_gap_eV": 0.84, "p_type_limit_above_valence_band_eV": -0.21, "n_type_limit_below_conduction_band_eV": 0.39, "growth_for_these_limits": "the only one that competing phases leave"}, "ground_state": {"method": "r²SCAN+rVV10", "program": "our DFT code", "energy_above_hull_meV_per_atom": 31, "magnetic_order": "none"}, "notes_on_the_results": {"notes": ["The limits are from vacancies of Cu, Hg, Si, Te and Se; the vacancy of a whole SiTe₂Se₂ ion; interstitial Cu, Hg, Si, Te and Se; the antisites Se on Cu, Se on Hg, Se on Si, Te on Cu, Te on Hg, Te on Si, Cu on Se, Cu on Te, Hg on Se, Hg on Te, Hg on Cu, Si on Cu, Si on Hg, Cu on Hg, Cu on Si, Si on Se and Si on Te. Net charges are in brackets, with any spin. With its electrons paired, each is taken at its usual charges, or, if it has none, at growing charges of both signs, up to one that is too great for it, and beyond 4 only as far as its ions' full charges lead. Unpaired electrons are tried where one of those states has a level for them. A listed state needn't be the defect's stable one anywhere in the gap, and at a high charge may include carriers that the host traps beside it. No molecular ion was calculated as an interstitial. The supercell has 48 atoms, and its images lie 11.0 Å apart. There, at one mean-value k-point, away from Γ, VASP relaxed 109 defect structures with PBEsol, and then, with r²SCAN+rVV10, each defect's best at each charge that it held. A relaxation stops, often at its first step in the second functional, once it is predicted to gain under 4 meV more in the first or 8 meV in the second, and that gain is counted. One that runs out of steps may have up to 50 meV left. The size correction (after Kumagai and Oba) uses a static permittivity of 12.4 to 15.8 by axis, from our DFT code's perturbation theory with r²SCAN. That functional gives this crystal a direct gap of only 0.25 eV, so the permittivity is a rough one, from a coarse k-mesh that avoids the points of high symmetry.", "Aligned by the mean electrostatic potential, HSE06's valence-band top lies 0.46 eV below r²SCAN+rVV10's, and its conduction-band bottom 0.15 eV above r²SCAN+rVV10's, whose gap is 0.23 eV with the supercell's settings. These values leave out spin–orbit coupling, which narrows the ground state's gap by 0.06 eV. The chemical potentials are bounded by the crystal's competing phases, calculated in our DFT code with r²SCAN+rVV10 at 0 K. Any lower form of its own formula is ignored. These energies put the crystal 31 meV per atom above its competing phases of other formulas, so it is taken as level with them, which narrows the chemical potentials' range or fixes them.", "p-type limit: −0.21 eV, counted from the valence-band top into the gap, and so inside the band. Only with the Fermi level there would Hg on Cu (+) cost nothing. By HSE06's edges that is too near the edge to tell whether p-type doping is hindered. This is with chemical potentials, counted from the elements at 0 K, of −0.03 eV for Cu, −0.18 eV for Hg, −0.32 eV for Si, −0.14 eV for Te and −0.59 eV for Se, in equilibrium with solid Cu₄Si from our own calculations, solid Cu₇Te₄ from OQMD, solid HgTe from the Materials Project, solid SiSe₂ (structure by analogy) and solid Cu₅Si₂Se₇ (structure by analogy). The limit depends on how stable solid Cu₄Si, solid Cu₇Te₄, solid SiSe₂ and solid Cu₅Si₂Se₇ really are, for which only a predicted structure was used.", "In that growth, with the Fermi level at the valence-band top, the formation energies, in the order in which the donors would pin it, are 0.21 eV for Hg on Cu (+), 1.46 eV for Si on Cu (3+), 1.10 eV for Si on Hg (2+), 0.58 eV for interstitial Cu (+), 1.73 eV for Te on Hg (2+), 1.73 eV for Hg on Se (2+), 1.75 eV for Si on Cu (2+, spin 1/2), 2.79 eV for Te on Cu (3+), 1.93 eV for the Te vacancy (2+), 1.96 eV for Hg on Te (2+), 2.08 eV for interstitial Si (2+), 4.17 eV for interstitial Si (4+), 2.10 eV for interstitial Hg (2+), 3.43 eV for interstitial Si (3+, spin 1/2), 4.72 eV for the SiTe₂Se₂ vacancy (4+), 2.36 eV for Te on Si (2+), 1.22 eV for Hg on Se (+, spin 1/2), 2.61 eV for Te on Cu (2+, spin 1/2), 2.77 eV for the Se vacancy (2+), 1.48 eV for Si on Hg (+, spin 1/2), 2.97 eV for Se on Si (2+), 1.55 eV for interstitial Hg (+, spin 1/2), 1.58 eV for Te on Hg (+, spin 1/2), 1.67 eV for Hg on Te (+, spin 1/2), 1.72 eV for Te on Cu (+), 1.95 eV for Te on Si (+, spin 1/2), 2.11 eV for Se on Cu (+), 2.35 eV for Se on Hg (+, spin 1/2), 2.40 eV for Cu on Se (+), 2.43 eV for the Te vacancy (+, spin 1/2), 2.50 eV for Se on Si (+, spin 1/2), 2.68 eV for Cu on Te (+) and 2.71 eV for interstitial Si (+, spin 1/2). Where a defect costs more at a greater charge, by these energies it never takes that charge with the Fermi level in the gap. Hg on Cu (+) has 2 Se at 2.67 Å and 2 Te at 2.79 Å, where Cu had 2 Se at 2.41 Å and 2 Te at 2.56 Å.", "n-type limit: 0.39 eV, counted from the conduction-band bottom into the gap. With the Fermi level there, Cu on Hg (−) costs nothing. This is in the same growth. The limit depends on how stable solid Cu₄Si, solid Cu₇Te₄, solid SiSe₂ and solid Cu₅Si₂Se₇ really are, for which only a predicted structure was used.", "In that growth, with the Fermi level at the conduction-band bottom, the formation energies, in the order in which the acceptors would pin it, are −0.39 eV for Cu on Hg (−), −0.35 eV for the Cu vacancy (−), −0.21 eV for the Hg vacancy (2−), 0.19 eV for Cu on Si (2−, spin 1/2), 0.52 eV for Cu on Si (3−), 1.22 eV for the Si vacancy (3−, spin 1/2), 1.66 eV for the Si vacancy (4−), 0.50 eV for the Hg vacancy (−, spin 1/2), 1.26 eV for the Te vacancy (2−), 1.45 eV for the Se vacancy (2−), 1.59 eV for Si on Te (2−), 1.65 eV for Si on Se (2−), 2.81 eV for Cu on Te (3−), 2.06 eV for Hg on Te (2−), 4.15 eV for Hg on Se (4−), 3.19 eV for Hg on Se (3−, spin 1/2), 1.13 eV for the Te vacancy (−, spin 1/2), 1.19 eV for the Se vacancy (−, spin 1/2), 2.40 eV for Cu on Te (2−, spin 1/2), 2.53 eV for Hg on Se (2−), 1.48 eV for Si on Te (−, spin 1/2), 1.49 eV for Si on Se (−, spin 1/2), 3.00 eV for interstitial Se (2−), 1.68 eV for Cu on Te (−), 1.87 eV for Hg on Te (−, spin 1/2), 1.96 eV for Cu on Se (−), 3.94 eV for interstitial Te (2−), 1.97 eV for Hg on Se (−, spin 1/2), 2.80 eV for interstitial Se (−, spin 1/2) and 3.29 eV for interstitial Te (−, spin 1/2). Where a defect costs more at a greater charge, by these energies it never takes that charge with the Fermi level in the gap. Cu on Hg (−) has 2 Se at 2.47 Å and 2 Te at 2.62 Å, where Hg had 2 Se at 2.72 Å and 2 Te at 2.80 Å.", "The Se vacancy (+), Se on Cu (3+), Se on Cu (2+), Se on Hg (4+), Se on Hg (2+), Se on Hg (3+), Te on Hg (4+), Te on Hg (3+), Cu on Se (3+), Cu on Se (2+), Cu on Te (3+), Cu on Te (2+), Hg on Se (4+), Hg on Se (3+), Hg on Te (4+) and Hg on Te (3+) are left out, since each doesn't hold that charge here, and takes electrons from the valence band or from distant atoms. Cu on Se (3−), Cu on Se (2−), Hg on Te (4−) and Hg on Te (3−) are left out, since each doesn't hold that charge here, and gives electrons to the conduction band or to distant atoms. Whether a defect holds a charge was tested only in PBEsol or r²SCAN, so a state that is left out might be held with the Fermi level between r²SCAN's band edge and HSE06's. The p-type limit lies beyond r²SCAN's own band edge, so such a state could pin the Fermi level sooner. A hole or an electron in a wide orbital that is made of a band's own states is taken to move with that band's edge from r²SCAN to HSE06. The formation energies above include that change, which is 0.91 eV for the Se vacancy (2+), 0.91 eV for interstitial Hg (2+), 0.91 eV for interstitial Si (4+), 0.46 eV for interstitial Si (3+, spin 1/2), 0.46 eV for Se on Hg (+, spin 1/2), 0.91 eV for Se on Si (2+), 0.46 eV for Se on Si (+, spin 1/2), 0.91 eV for Te on Cu (3+), 0.91 eV for Te on Cu (2+, spin 1/2), 0.91 eV for Te on Si (2+), 0.46 eV for Te on Si (+, spin 1/2), 0.91 eV for Cu on Se (+), 0.91 eV for Cu on Te (+), 0.91 eV for Hg on Se (2+), 0.91 eV for Hg on Te (2+), 0.46 eV for Hg on Te (+, spin 1/2), 0.46 eV for the Hg vacancy (−, spin 1/2), 0.29 eV for interstitial Te (2−), 0.15 eV for interstitial Te (−, spin 1/2), 0.15 eV for Cu on Te (2−, spin 1/2), 0.29 eV for Hg on Se (2−), 0.29 eV for Hg on Se (4−), 0.15 eV for Hg on Se (−, spin 1/2), 0.15 eV for Hg on Se (3−, spin 1/2) and 0.15 eV for Hg on Te (−, spin 1/2)."]}, "run_times": {"this_property": ["Our DFT code, r²SCAN single point, 2 runs (8 atoms): 9 s (48 k-points) and 23 s (200 k-points) on 4 vCPUs (AMD EPYC).", "Our DFT code, r²SCAN single point with band energies (8 atoms, 135 k-points, bands at 172 k-points): 20 s on 16 vCPUs (AMD EPYC).", "Our DFT code, r²SCAN single point with band energies (8 atoms, 135 k-points, bands at 5 k-points): 14 s on 4 vCPUs (AMD EPYC).", "Our DFT code, HSE06 single point with band energies, 2 runs (8 atoms, 75 k-points): 95 s (bands at 1 k-point) and 2.4 min (bands at 5 k-points) on 16 vCPUs (AMD EPYC).", "Our DFT code, HSE06 single point (8 atoms, 75 k-points): 59 s on 16 vCPUs (AMD EPYC).", "Our DFT code, r²SCAN single point with band energies (8 atoms, 5×5×5 k-mesh, bands at 4 k-points): 13 s on 4 vCPUs (AMD EPYC 9R45).", "Our DFT code, r²SCAN DFPT permittivity and Born charges with their ground state (8 atoms, 50 k-points): 7.2 min on 4 vCPUs (AMD EPYC 9R45).", "Our DFT code, r²SCAN DFPT Γ-point phonons with their ground state (8 atoms, 50 k-points): 57 min on 4 vCPUs (Intel Xeon 6975P-C).", "pydefect, finite-size charge corrections, 175 runs: 1 to 4 s each on 4 vCPUs (AMD EPYC), summing to 5.8 min.", "Its runs, timed or not, include those on the perfect crystal, and any on an element, but not those behind its hull of competing phases."]}}